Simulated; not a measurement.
{"property": "capture of carriers at a defect's level", "host": "α-Al₂O₃", "formula": "Al2O3", "space_group": "R-3c", "defect": "P on a site of Al", "symbol": "P_Al", "level": "(+1/0)", "series": ["Capture at the levels of P_Al in α-Al₂O₃", "Capture at the (+1/0) level of P_Al in α-Al₂O₃, alone and with a neighbouring defect", "Capture at the (+1/0) level of defects on a site of Al in α-Al₂O₃", "Capture at the (+1/0) level of P on a cation's site, in several hosts"], "method": "Every value is calculated by DFT, and not measured, in our plane-wave PAW DFT code. Each is under its method's name: the screened hybrid HSE06; DD-r²SCAN, which is r²SCAN with a share of 1/ε∞ = 0.322 of unscreened exact exchange; the middle-range hybrid HISS; or plain r²SCAN, whose gap is too narrow. The cell has 190 sites, on r²SCAN's lattice, with one mean-value k-point and smooth cutoffs centred on 510 eV (HSE06 and HISS) and 540 eV (DD-r²SCAN and r²SCAN). Each charge's start came from a search of many sites, shapes and spins in r²SCAN and HSE06. HSE06 relaxed those starts. To find two states that a downhill path joins, one charge's structure is then given the other charge and relaxed. Each method relaxed both states at those spins, and followed each along the line through the minima, with closed shells kept unpolarised. Lower electronic states were searched for at both minima's structures, and not at the other points. The points take a looser SCF tolerance than the default, which moved a test's energy by under 0.2 meV. Where the carrier leaves its orbital on the defect, the difference of the two curves is extended as a straight line. Levels have Kumagai and Oba's correction (Phys. Rev. B 89, 195205), and count from that method's own band edges. The ions beyond the cell are added, as a second vibration that a point charge displaces, to the relaxation energies, Huang–Rhys factors, light, barriers and cross-sections. Cross-sections follow Alkauskas, Yan and Van de Walle (Phys. Rev. B 90, 075202), on each method's anharmonic curves. All take HSE06's electron–phonon coupling with the bands within 26 meV of the edge, uncorrected for the cell's charge, and a point charge's Sommerfeld factor at HSE06's harmonic mean mass. That analysis is by our own code. There is no spin–orbit coupling, dispersion term, vibrational entropy or narrowing of the gap by vibrations.", "lab_check": {"result": "This kind missed most of the marks that were set before it was compared with measurements. Only its levels passed. The figures are HSE06's, mostly for Si, Ge and GaN, and no gate oxide or silicon nitride was checked.", "levels": "Passed in HSE06 and DD-r²SCAN, and missed in the other two. 55 of 57 were found, and missed by 0.13 eV on average (10% of the gap), and by up to 0.67. DD-r²SCAN's missed by 0.13, HISS's by 0.18 and r²SCAN's by 0.28. Differences within a host missed by 0.14 eV, which is 90% of their mean size, though those over 0.2 eV had the right sign in 93% of pairs. The only three in oxides (Ga₂O₃ and ZnO) were all about 0.4 eV too shallow (34 to 71% of their depth). HSE06's gaps of GaN and AlN are 8% too narrow, and the other hybrids' 5 to 16% too wide. Oxides' gaps may be further off.", "relaxation_energies": "Missed. 20 were too large by 0.17 eV on average (53% of the measured mean), as an offset and not a factor, and the other hybrids' were larger still. In GaN about 0.07 eV of that comes from how the measured ones are defined. Changes within a host were good to 28%, and those over 0.1 eV had the right sign in 96% of pairs. Ten phonon energies were 37% too low, largely as they leave out the ions beyond the cell.", "light": "Missed. All 16 energies were too low, by 0.45 eV on average (17%; DD-r²SCAN's missed by 12% and HISS's by 11%) and by up to 1.3 in ZnO, though changes over 0.2 eV within a host all had the right sign. Ten widths in GaN were within 11% on average, but their order was unreliable.", "cross_sections": "Missed badly. 30 of 44 got a value. The 16 that release under three times their relaxation energy were off by a median factor of 10, and by up to 10⁵. The other 14 were off by a median factor of about 6,000, and by up to 10¹⁰ or more, nearly all too low, as were all 7 at attractive centres.", "barriers": "Missed. The cross-sections' own had a value for only 11, which missed by 0.02 eV on average, or as much as their size. Of the 16 classical barriers on the curves, 8 were under 0.1 eV, and the rest were 0.12 to 2.3 eV. So a high barrier or a small cross-section here doesn't show that the real capture is slow."}, "known_error": "A random sample, of 69 levels of 25 defects, was repeated in HSE06 in a cell about twice as large, at one k-point. In gaps over 2 eV the levels moved by 0.3% of the gap on average, the relaxation energies by 1.5% of their mean and the barriers by 5% of theirs. In narrower gaps those were 1.3%, 7% and 27%, the last mostly in a few cases. Cross-sections typically moved under twofold, but at worst by over 10⁵ (in Ge). By the later, fuller set of those repeats, about one in nine distances between the minima, and one in seven Huang–Rhys factors, moved by 10% or more. Searching 26 crossings in all coordinates changed their barriers by about 20% of their mean, and lowered 5 by over 0.1 eV. In a small cell, VASP's HSE06 repeated 172 sums of the two relaxation energies to 0.3% of their mean in the wider gaps, and to 0.5% in the narrower. In one more it ended in another electronic state, and was 55% higher. A barrier that rests on an extended curve is rough. Searching 47 defects again, with three times the random moves, found a state that was over 0.1 eV lower at 5 of their 154 stable charges (3%), all in oxides.", "definitions": "Q is the mass-weighted distance along the straight line from the higher charge's minimum (x = 0) to the lower's (x = 1). A charge's relaxation energy is its energy at the other's structure above its own minimum. Its phonon energy is from the cell's curvature along Q about that minimum, and its Huang–Rhys factor counts the phonons in its relaxation. A barrier on the curves is the least classical energy at which the two states meet, with the carrier at its band's edge. Tunnelling or a crossing off the line can make a real activation energy far lower, and a repulsive centre's field adds to it. Marcus's is (released − λ)²/4λ, for the mean relaxation energy λ, where the two are within twofold. A capture is inverted if it releases more than the final charge's relaxation energy. Light's energies are vertical ones, between the level and that band's edge. They're given where they lie in the gap and both charges keep the carrier on the defect, and don't show that it glows. A width is at half height, for a Gaussian. It takes one vibration along the line for all those in the cell, and so is narrower than they would give wherever soft and stiff ones both take part. A cross-section is for direct capture by many phonons alone, into one final structure, and is the coefficient over √(3kT/m), with the density-of-states mass. It leaves out capture through excited or hydrogen-like states, other vibrations, Auger capture and light, so a real one can be far larger. The carrier is taken to be in its band, though many oxides trap holes by themselves. A host's atom between the sites, with an empty site beside it, has sometimes just swung aside by about 1 Å, with its bonds whole. A small v is a vacancy.", "notes_with_values_in_HSE06_unless_they_name_another_method": ["Some of these results are doubtful; see the notes after them."], "band_gap_eV": {"HSE06": 8.11, "DD-r²SCAN": 10.15, "HISS": 9.45, "r²SCAN": 7.15}, "level_above_valence_band_eV": {"HSE06": 4.38, "DD-r²SCAN": 5.55, "HISS": 5.06, "r²SCAN": 3.68}, "distance_between_the_minima_u½Å": {"HSE06": 1.64, "DD-r²SCAN": 1.7, "HISS": 1.7, "r²SCAN": 1.57}, "longest_move_of_an_atom_Å": {"HSE06": 0.14, "DD-r²SCAN": 0.14, "HISS": 0.15, "r²SCAN": 0.14}, "part_of_each_relaxation_energy_from_ions_beyond_the_cell_eV": 0.39, "states": [{"charge": 1, "net_spin_μB": 1, "structure_in_HSE06": "One P lies on a 6-fold site of Al, with 3 O at 1.63 Å.", "relaxation_energy_eV": {"HSE06": 1.69, "DD-r²SCAN": 1.81, "HISS": 1.82, "r²SCAN": 1.63}, "phonon_energy_meV": {"HSE06": 66, "DD-r²SCAN": 66, "HISS": 67, "r²SCAN": 68}, "Huang_Rhys_factor": {"HSE06": 23.0, "DD-r²SCAN": 25.0, "HISS": 25.0, "r²SCAN": 22.0}}, {"charge": 0, "net_spin_μB": 0, "structure_in_HSE06": "One P lies on a 6-fold site of Al, with 3 O at 1.70 Å.", "relaxation_energy_eV": {"HSE06": 1.85, "DD-r²SCAN": 1.98, "HISS": 1.99, "r²SCAN": 1.81}, "phonon_energy_meV": {"HSE06": 67, "DD-r²SCAN": 67, "HISS": 67, "r²SCAN": 68}, "Huang_Rhys_factor": {"HSE06": 26.0, "DD-r²SCAN": 27.0, "HISS": 27.0, "r²SCAN": 24.0}}], "electron_capture": {"reaction": "P_Al(+1) + e⁻ → P_Al(0)", "centre": "attractive", "energy_released_eV": {"HSE06": 3.73, "DD-r²SCAN": 4.6, "HISS": 4.38, "r²SCAN": 3.47}, "barrier_rests_on_an_extended_curve_in": "DD-r²SCAN", "Marcus's_barrier_eV": {"HSE06": 0.54, "DD-r²SCAN": 0.96, "HISS": 0.81, "r²SCAN": 0.44}, "emitted_light_eV": {"HSE06": 1.88, "DD-r²SCAN": 2.62, "HISS": 2.39, "r²SCAN": 1.66}, "its_width_at_0_K_eV": {"HSE06": 0.89, "DD-r²SCAN": 0.92, "HISS": 0.93, "r²SCAN": 0.89}, "absorbed_light_that_frees_the_carrier_eV": {"HSE06": 5.42, "DD-r²SCAN": 6.41, "HISS": 6.2, "r²SCAN": 5.1}, "doubts_on_the_cross_section": "An attractive centre often captures much faster through its hydrogen-like states.", "direct_multiphonon_cross_section_at_300_K_cm²": {"HSE06": 4.2e-17, "DD-r²SCAN": 8.7e-20, "HISS": 9.7e-19, "r²SCAN": 1.9e-16}, "its_range_among_the_hybrids_in_decades": 2.7, "in_HSE06": {"coupling_eV_per_u½Å": 0.096, "coupling_taken_at": "P_Al(0)", "Sommerfeld_factor_at_300_K": 10.0, "coefficient_at_300_K_cm³_per_s": 7.9e-10, "cross_section_cm²": {"150 K": 4.5e-17, "450 K": 7.6e-17}, "its_activation_energy_near_300_K_eV": 0.02}}, "hole_capture": {"reaction": "P_Al(0) + h⁺ → P_Al(+1)", "centre": "neutral", "energy_released_eV": {"HSE06": 4.38, "DD-r²SCAN": 5.55, "HISS": 5.06, "r²SCAN": 3.68}, "barrier_on_the_curves_eV": {"DD-r²SCAN": "over 2.5"}, "Marcus's_barrier_eV": {"HSE06": 0.96, "DD-r²SCAN": 1.76, "HISS": 1.31, "r²SCAN": 0.56}, "emitted_light_eV": {"HSE06": 2.7, "DD-r²SCAN": 3.74, "HISS": 3.25, "r²SCAN": 2.05}, "its_width_at_0_K_eV": {"HSE06": 0.8, "DD-r²SCAN": 0.83, "HISS": 0.83, "r²SCAN": 0.78}, "absorbed_light_that_frees_the_carrier_eV": {"HSE06": 6.24, "DD-r²SCAN": 7.53, "HISS": 7.05, "r²SCAN": 5.49}, "direct_multiphonon_cross_section_at_300_K_cm²": {"HSE06": 1.9e-23, "DD-r²SCAN": "under 1e-24", "HISS": "under 1e-24", "r²SCAN": 3.4e-20}, "in_HSE06": {"coupling_eV_per_u½Å": 0.049, "coupling_taken_at": "P_Al(+1)", "Sommerfeld_factor_at_300_K": 1.0, "coefficient_at_300_K_cm³_per_s": 1.5e-16, "cross_section_cm²": {"150 K": 1e-23, "450 K": 9e-23}, "its_activation_energy_near_300_K_eV": 0.07}}, "agreement_between_methods": {"the_level_lies": {"in the gap's upper half": "HSE06, DD-r²SCAN, HISS and r²SCAN"}, "the_lower_barrier_on_the_curves_is": {"the electron's": "HSE06, DD-r²SCAN, HISS and r²SCAN"}, "the_electron's_capture_is": {"inverted": "HSE06, DD-r²SCAN, HISS and r²SCAN"}, "the_hole's_capture_is": {"inverted": "HSE06, DD-r²SCAN, HISS and r²SCAN"}, "range_of_λ_among_the_hybrids_as_percent_of_its_mean": 7}, "atoms_in_HSE06": {"orbital_that_takes_the_carrier": "By Löwdin's projections at x = 0.5 and one k-point, which can make like atoms differ, it has 49% on P1 (mostly s), 9% on O6 (mostly p), 9% on O4 (mostly p), 9% on O5 (mostly p), 5% on O3 (mostly p) and 5% on O2 (mostly p), and 1% on the half of the atoms that is furthest from the defect.", "bonds_and_near_distances_that_change_most_Å_from_+1_to_0": ["O1–Al3 2.110 → 1.974", "O2–Al2 2.110 → 1.973", "O3–Al1 2.109 → 1.974", "O2–P1 1.629 → 1.703", "O1–P1 1.629 → 1.703", "O3–P1 1.630 → 1.703"], "columns": "atom | place at x = 0, in Å from the defect's middle | move to x = 1, in Å | moments at x = 0 and 1, in μB | Bader charges likewise", "nearest_atoms": ["P1 | 0.00 0.00 0.00 | 0.00 0.00 0.06 | 0.42 0.00 | 2.86 2.23", "O1 | 1.50 -0.06 0.64 | 0.06 -0.02 0.12 | 0.05 0.00 | -1.66 -1.66", "O2 | -0.80 -1.26 0.65 | -0.05 -0.04 0.12 | 0.05 0.00 | -1.66 -1.66", "O3 | -0.69 1.32 0.65 | -0.01 0.06 0.12 | 0.05 0.00 | -1.66 -1.66", "O4 | 0.79 -1.32 -1.62 | 0.07 -0.05 -0.11 | 0.10 0.00 | -1.62 -1.68", "O5 | 0.75 1.35 -1.62 | 0.01 0.09 -0.11 | 0.10 0.00 | -1.62 -1.68", "O6 | -1.54 -0.03 -1.62 | -0.08 -0.03 -0.11 | 0.10 0.00 | -1.62 -1.68"]}, "curves_in_HSE06": {"columns": "x | Q in u½Å | the cell's energy in eV above its own minimum, of P_Al(+1) | of P_Al(0). Brackets mark a point that the curve leaves out, as one charge's electrons are changing their state there or before it, and a dash one that wasn't obtained.", "points": ["-1.30 | -2.14 | 2.586 | (6.501)", "-0.97 | -1.58 | 1.406 | (5.199)", "-0.64 | -1.05 | 0.609 | 3.841", "-0.32 | -0.53 | 0.148 | 2.539", "0.00 | 0.00 | 0.000 | 1.459", "0.25 | 0.41 | 0.086 | 0.817", "0.50 | 0.82 | 0.337 | 0.360", "0.75 | 1.23 | 0.743 | 0.089", "1.00 | 1.64 | 1.293 | 0.000", "1.31 | 2.15 | 2.164 | 0.138", "1.65 | 2.71 | 3.336 | 0.596", "2.00 | 3.29 | 4.755 | 1.398", "2.37 | 3.89 | 6.448 | 2.599"]}, "host_crystal": {"primitive_cell_Å": ["-4.7596 0.0000 0.0000", "2.3798 -4.1219 0.0000", "-2.3798 1.3740 4.3321"], "supercell_matrix": [[-2, -3, -1], [0, 2, -1], [3, 0, -1]], "nearest_image_Å": 12.7, "means_over_directions_in_r²SCAN": {"optical_permittivity": 3.1, "static_permittivity": 10.1, "mean_longitudinal_optical_phonon_meV": 108}, "masses_of_one_band_and_valley_in_HSE06": {"electron": {"density_of_states": 0.38, "harmonic_mean": 0.38}, "hole": {"density_of_states": 2.1, "harmonic_mean": 0.9}}}, "notes_on_the_results": {"notes_with_values_in_HSE06_unless_they_name_another_method": ["P_Al(+1) is never the lowest charge (a negative U), by at least 0.38 eV: +2 and 0 are equal at 4.76 eV from the valence band's edge."]}, "run_times": ["HSE06 relaxation and search for lower electronic states in our DFT code, 3 runs (190 atoms): 15 to 25 s each on one H200.", "HSE06 in our DFT code: both charges' relaxations, the points of both curves, and the searches for lower electronic states (190 atoms): 132 s on one H200.", "HSE06 relaxation of the perfect supercell, and band edges in the primitive cell, in our DFT code (190 atoms): 22 s on one H200.", "HSE06 electron–phonon couplings with the band edges in our DFT code (190 atoms): 92 s on one H200.", "DD-r²SCAN in our DFT code: both charges' relaxations, the points of both curves, and the searches for lower electronic states (190 atoms): 165 s on one H200.", "DD-r²SCAN relaxation of the perfect supercell, and band edges in the primitive cell, in our DFT code (190 atoms): 14 s on one H200.", "HISS in our DFT code: both charges' relaxations, the points of both curves, and the searches for lower electronic states (190 atoms): 174 s on one H200.", "HISS relaxation of the perfect supercell, and band edges in the primitive cell, in our DFT code (190 atoms): 28 s on one H200.", "r²SCAN in our DFT code: both charges' relaxations, the points of both curves, and the searches for lower electronic states (190 atoms): 585 s on 32 vCPUs (Intel Xeon).", "r²SCAN relaxation of the perfect supercell, and band edges in the primitive cell, in our DFT code (190 atoms): 12 s on 32 vCPUs (AMD EPYC)."]}